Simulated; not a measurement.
{"formula": "GdCu2Zn3", "space_group": "P6/mmm", "property": "Mössbauer parameters", "of": {"nucleus": "155Gd"}, "method": {"name": "r²SCAN", "program": "dft", "known_error": "In our tests its isomer shifts missed 17 measured ones by 0.02 mm/s on average, of a range of 0.7."}, "notes": ["The parameters are for atoms at rest. Velocities are for the γ ray of 86.5 keV. The coupling is eQVzz, for the ground level's tabulated quadrupole moment Q of +1270 mb (Stone, IAEA, INDC(NDS)-0833, 2021).", "The isomer shift is against a source in SmPd₃, from the density at the nucleus by a straight line that is fitted to the measured shifts of 17 sites. Thirteen of those sites are in closely related silicides, and none is in an oxide. In our tests on three metals, Vzz was 0.4 to 1.6 times the measured one.", "Spin–orbit coupling is left out, which can move the gradients at and beside Gd. In our tests it moved some heavy elements' by next to nothing, and Bi's in Bi₂Se₃ by over half.", "The gradients are those of the magnetic state, whose order, uneven filling of the orbitals or slight distortion can give a site a gradient or an asymmetry that the structure's symmetry forbids.", "The remaining notes are on the crystal's structure and ground state.", "r²SCAN can choose the wrong magnetic order in a metal."], "caution": "The crystal's structure or ground state is in some doubt; see the notes after the results.", "structure": {"cell": {"a": 5.141, "c": 4.146}, "sites": [["Gd", "1a", 0, 0, 0], ["Cu", "2c", "1/3", "2/3", 0], ["Zn", "3g", 0.5, 0, 0.5]], "relaxed_in": "r²SCAN", "starting_structure": "a calculated one from the Open Quantum Materials Database"}, "values": {"sites": {"Gd": {"isomer_shift_mm_per_s": 0.43, "quadrupole_coupling_mm_per_s": 2.68, "Vzz_1e21_V_per_m2": 6.1, "asymmetry": 0.01, "Vzz_axis": "along c"}}}, "ground_state": {"method": "r²SCAN", "program": "dft", "energy_above_hull_meV_per_atom": 0, "magnetic_order": "antiferromagnetic"}, "notes_on_the_results": {"notes": ["No hyperfine field is given, since in our tests at Eu and Gd its contact part was 3 to 8 times the whole measured field.", "The remaining notes are on the crystal's structure and ground state.", "A non-collinear magnetic order, of which none was calculated, is likely to be lower."]}, "run_times": {"this_property": ["r²SCAN single point with electric field gradients, 2 runs (12 atoms, spin-polarised): 46 s (448 k-points) and 68 s (990 k-points) on 16 vCPUs (Intel Xeon)."]}}